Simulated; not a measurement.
{"formula": "Ta3Cr3C", "space_group": "Fd-3m", "property": "surface energy and work function", "of": {"face": "(1 1 0)", "terminations": ["Ta2Cr3C, with Cr at 1.28 Å beneath it as cut", "Cr, with 2 Ta at 0.28 Å beneath it as cut"]}, "method": {"name": "r²SCAN on a slab", "program": "dft", "known_error": "In our r²SCAN tests, work functions were 0.2 eV too low on average and up to 0.7 (37 faces of 16 crystals), and five elements' mean surface energies within 21% of measurement; compounds' are untested."}, "notes": ["The slab has no spin, so any moment that Cr would take up at the face is left out.", "The surface stress is rough: in our test on one face of a metal, it went from 0.8 to 1.9 N/m with the mesh and the thickness.", "The cut breaks 21.6 Ta–Ta (3.01 to 3.12 Å), 19.4 Ta–Cr (2.78 to 2.92 Å), 15.1 Cr–Cr (2.45 to 2.55 Å) and 6.5 Ta–C (2.17 Å) bonds per nm², for the two new faces together.", "The slab's two sides differ, so its energy and stress are their means, and any pair of numbers is in the order of the terminations.", "The slab is bare and stoichiometric. A learned potential (PET-OMat) chose its cut and starting positions, from which r²SCAN relaxed it, with its middle held. A reconstruction may have been missed, and no other thickness was tried.", "The values leave out spin–orbit coupling.", "The remaining notes are on the crystal's structure and ground state.", "r²SCAN puts the magnetic metals Cr, Fe and Co too low in energy beside many of their compounds, so one that has been made can seem unstable, most of all where that element is among its competing phases."], "structure": {"origin_choice": 2, "cell": {"a": 11.453}, "sites": [["Ta", "48f", 0.4326, 0.125, 0.125], ["Cr", "16c", 0, 0, 0], ["Cr", "32e", 0.2038, 0.2038, 0.2038], ["C", "16d", 0.5, 0.5, 0.5]], "relaxed_in": "r²SCAN", "starting_structure": "a guess, made by putting other elements into a known structure and scaling its cell", "slab": {"atoms": 84, "thickness_A": 12.1, "surface_cell": {"a": 8.1, "b": 11.45, "gamma": 90.0}}}, "values": {"mean_surface_energy_J_per_m2": 3.42, "work_function_eV": [4.26, 4.04], "mean_tensile_surface_stress_averaged_over_directions_N_per_m": 3.2, "outer_atoms_move_out_from_slab_middle_A": [{"Ta": -0.12, "C": 0.01, "Cr": -0.13}, {"Cr": -0.09}]}, "ground_state": {"method": "r²SCAN", "program": "dft", "energy_above_hull_meV_per_atom": 92, "magnetic_order": "none"}, "notes_on_the_results": {"notes": ["Relaxing forms new Cr–Cr bonds of 1.84 Å in place of severed ones.", "Another cut of this face gives 3.41 J/m², as the mean of its two sides."]}, "run_times": {"this_property": ["The learned potential PET-OMat, first guess at the structure, which DFT may not use (28 atoms): 10 s on 4 vCPUs (AMD EPYC).", "The learned potential PET-OMat, screening and relaxations of candidate slabs, 4 runs: from 81 s (at most 112 atoms, 1 face) to 4.3 min (at most 112 atoms, 6 faces) on 16 vCPUs, summing to 12 min.", "r²SCAN relaxation in a fixed cell, 6 runs (cell with vacuum): from 35 s (56 atoms, 25 k-points, 6 steps) to 7.5 min (84 atoms, 20 k-points, 16 steps) on 16 vCPUs (AMD EPYC), summing to 16 min.", "r²SCAN single point, 9 runs: from 31 s (56 atoms, 49 k-points, cell with vacuum) to 2.8 min (84 atoms, 35 k-points, cell with vacuum) on 16 vCPUs, summing to 11 min.", "Together these used 10 vCPU-hours.", "These runs were for 6 cuts of its faces together."]}}